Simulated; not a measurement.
{"formula": "CdIn2Se2S2", "space_group": "C2", "property": "spin–orbit splittings at the band edges", "method": {"name": "r²SCAN with spin–orbit coupling", "program": "dft", "known_error": "In our tests on 11 semiconductors with no atom heavier than tellurium, r²SCAN's split-off energies were typically 5% under the measured ones (in Carrier and Wei, arXiv:cond-mat/0403409), while its gaps are usually too narrow, and its spin splittings have had only one test against measurement (Sakano et al., arXiv:1205.3005)."}, "notes": ["The bands, and so the gap, were made self-consistent with spin–orbit coupling, with no atom moved.", "The remaining notes are on the crystal's structure and ground state.", "The gap in r²SCAN+rVV10 is typically 20 to 30% too narrow, by our tests."], "caution": "The crystal's structure or ground state is in some doubt; see the notes after the results.", "values": {"r²SCAN_gap_without_the_coupling_eV": 1.66, "r²SCAN_gap_with_the_coupling_eV": 1.61, "valence_top_at": "Γ", "conduction_bottom_at": "Γ", "valence_split_off_energy_eV": 0.23, "valence_spin_splitting_meV": 0, "valence_spin_splitting_coefficient_α_eV_Å": 0.11, "conduction_spin_splitting_meV": 0, "conduction_spin_splitting_coefficient_α_eV_Å": 0.12}, "measured": ["Measured on CdIn2Se2S2 (phase not stated): band gap 1.95 eV (298 K)."], "structure": {"cell": {"a": 8.121, "b": 11.287, "c": 5.755, "beta": 134.17}, "sites": [["Cd", "2a", 0, 0, 0], ["In", "2a", 0, 0.4969, 0], ["In", "2b", 0, 0.7425, 0.5], ["Se", "4c", 0.2211, 0.3566, 0.4946], ["S", "4c", 0.2478, 0.1293, 0.9826]], "relaxed_in": "r²SCAN+rVV10", "starting_structure": "a calculated one from the Open Quantum Materials Database"}, "ground_state": {"method": "r²SCAN+rVV10", "program": "dft", "energy_above_hull_meV_per_atom": 32, "magnetic_order": "none"}, "notes_on_the_results": {"notes": ["Without the coupling, the valence edge at Γ has three levels within 145 meV. With it, the second pair of levels there lies 93 meV lower than the first, and the third 298 meV lower. That fits one threefold level which the crystal field has split, with a split-off energy of 230 meV, though the levels' orbitals weren't examined.", "Without the coupling, the conduction edge isn't a threefold level that lies clear of the other bands, so it gets no split-off energy.", "Spins at the valence edge: the band's two branches lie within 1 meV of each other. Near Γ they part by 2αk, with a linear coefficient α of 0.11 eV Å roughly along [1 0 0], 0.07 roughly along [1 0 2], and next to nothing at right angles to both. The spins circle round the point at right angles to k, in Rashba's pattern. Their component along any one axis makes up at most 70% of their squared length, with each direction of k weighted by its splitting squared. Rashba's pattern makes up 94% of the spins' squared length, with the same weights.", "Spins at the conduction edge: the band's two branches lie within 1 meV of each other. Near Γ they part by 2αk, with a linear coefficient α of 0.12 eV Å roughly along [1 0 2], 0.09 along [3 0 −1], and next to nothing at right angles to both. The spins circle round the point at right angles to k, in Rashba's pattern. Their component along any one axis makes up at most 64% of their squared length, with each direction of k weighted by its splitting squared. Rashba's pattern makes up 98% of the spins' squared length, with the same weights.", "The remaining notes are on the crystal's structure and ground state.", "Another structure of this formula, one from the Materials Project in space group F-43m, lies 16 meV per atom below the crystal."]}, "run_times": {"this_property": ["r²SCAN single point, 2 runs (7 atoms): 9 s (48 k-points) and 42 s (200 k-points) on 4 vCPUs (Intel Xeon).", "r²SCAN single point with band energies, 2 runs (7 atoms, 48 k-points): 6 s (bands at 5 k-points) and 24 s (bands at 109 k-points) on 4 vCPUs.", "r²SCAN+SOC single point with band energies (7 atoms, 48 k-points, with a search for the band edges over many further k-points): 20 s on 16 vCPUs (AMD EPYC).", "Together these used 11 vCPU-minutes."]}}